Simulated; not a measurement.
{"formula": "Ba2RuO2Se2", "space_group": "C2/m", "property": "phonon spectrum", "method": {"name": "harmonic phonons by finite displacements in r²SCAN", "program": "The DFT code for the forces and phonopy 4.13 for the interpolation, with our own scripts for the force constants and sums", "known_error": "In our tests of r²SCAN on magnetic insulators, mostly with a U, the highest optical frequency at Γ, without any longitudinal shift, was typically 1% from the measured one and at worst 35% (17 crystals), and the entropy, which lacks the spins' part, up to 22% too low (4)."}, "notes": ["The force constants are from frozen waves at 8 distinct wavevectors, on a superlattice that is at least 8 Å across.", "Its magnetic state has less symmetry than its space group, as has any distortion that comes with it, which can split modes, and where it makes two kinds of one named point, the softer is listed.", "The LO–TO splitting is from Born charges and ε∞ found by perturbation theory with PBEsol+U, on the crystal as relaxed in PBEsol+U, with a U of 3.5 eV on Ru, so the longitudinal modes and the highest frequency are less sure than the rest.", "On a superlattice under 10 Å across the displacements may be off by 5% or more, since it has few of the long waves on which they rest.", "The sums over the modes are given whether or not the crystal survives to each temperature, and leave out anharmonicity, thermal expansion and the spins' part.", "An instability between the calculated wavevectors could be missed, as could a weak one to a uniform strain.", "The Debye temperature is that of a Debye spectrum with the same mean frequency, and can lie far from the usual one, which rests on the sound waves.", "The dispersion's lines are in the reciprocal axes of the conventional cell, and run from Γ up to the wave that doubles the primitive cell. A point with * is interpolated, which is least sure for the lowest branches, and can make a real mode imaginary. At ζ = 0 the longitudinal modes have their shift for that direction. On a superlattice under 10 Å across, a low mode with * can be off by half or more, as one was in our test of HfVGe. The moments make some equivalent directions unlike. Each line is only one of those, and its indices don't say which.", "Wavevectors q are in the reciprocal axes of the conventional cell.", "The remaining notes are on the crystal's structure and ground state.", "r²SCAN can choose the wrong magnetic order, or give one to a crystal that really has none."], "caution": "The crystal's structure or ground state is in some doubt; see the notes after the results.", "values": {"has_imaginary_modes": false, "highest_frequency_cm-1": 635, "optical_frequencies_at_gamma_cm-1": [82, 84, 95, 96, 121, 129, 130, 141, 152, 166, 168, 191, 279, 318, 321, 326, 503, 621], "frequencies_at_zone_boundary_cm-1": {"q = (0, 0, 1/2)": [37, 40, 60, 71, 81, 88, 97, 118, 131, 134, 143, 149, 171, 171, 192, 280, 319, 326, 339, 509, 628], "q = (1, 0, 1/2)": [55, 57, 58, 64, 91, 95, 97, 106, 129, 130, 143, 149, 162, 175, 198, 304, 308, 311, 334, 584, 617], "q = (1, 0, 0)": [58, 62, 64, 69, 77, 86, 112, 112, 128, 129, 141, 152, 168, 174, 195, 305, 306, 311, 335, 579, 634], "q = (1/2, 1/2, 1/2)": [65, 73, 76, 80, 110, 114, 118, 124, 136, 139, 148, 155, 165, 171, 178, 275, 298, 348, 367, 500, 597], "q = (1/2, 1/2, 0)": [66, 80, 84, 89, 97, 114, 120, 130, 134, 138, 144, 158, 163, 171, 180, 272, 297, 348, 366, 501, 598]}, "dispersion_cm-1": {"(ζ, 0, 0)": {"ζ = 0": [0, 0, 0, 82, 84, 95, 97, 121, 129, 141, 152, 153, 166, 170, 200, 279, 318, 322, 326, 606, 621], "ζ = 1/4*": [17, 19, 33, 81, 83, 94, 95, 121, 127, 141, 152, 152, 166, 170, 198, 281, 317, 322, 328, 598, 627], "ζ = 1/2*": [33, 37, 61, 79, 84, 89, 91, 119, 123, 141, 148, 152, 167, 172, 196, 286, 314, 320, 331, 587, 633], "ζ = 3/4*": [48, 52, 69, 75, 80, 88, 99, 117, 121, 140, 141, 152, 168, 173, 195, 295, 312, 315, 334, 581, 634], "ζ = 1": [58, 62, 64, 69, 77, 86, 112, 112, 128, 129, 141, 152, 168, 174, 195, 305, 306, 311, 335, 579, 634]}, "(0, ζ, 0)": {"ζ = 0": [0, 0, 0, 82, 84, 96, 102, 121, 129, 130, 141, 166, 168, 188, 191, 279, 318, 322, 361, 503, 621], "ζ = 1/4*": [48, 54, 77, 89, 97, 105, 119, 123, 124, 131, 135, 155, 167, 176, 186, 274, 308, 339, 368, 495, 611], "ζ = 1/2*": [71, 77, 83, 88, 97, 114, 120, 129, 134, 137, 144, 158, 163, 177, 178, 275, 295, 346, 369, 502, 596], "ζ = 3/4*": [68, 72, 76, 93, 95, 110, 110, 121, 124, 126, 134, 155, 169, 179, 187, 291, 296, 335, 353, 542, 598], "ζ = 1": [58, 62, 64, 69, 77, 86, 112, 112, 128, 129, 141, 152, 168, 174, 195, 305, 306, 311, 335, 579, 634]}, "(0, 0, ζ)": {"ζ = 0": [0, 0, 0, 82, 84, 95, 117, 121, 129, 130, 141, 152, 166, 173, 191, 279, 318, 326, 339, 517, 621], "ζ = 1/8*": [13, 13, 21, 81, 82, 94, 112, 122, 130, 132, 141, 152, 167, 172, 191, 279, 318, 326, 339, 516, 622], "ζ = 1/4*": [25, 26, 40, 78, 81, 92, 104, 121, 132, 133, 142, 150, 168, 172, 192, 280, 319, 326, 339, 513, 625], "ζ = 3/8*": [34, 36, 55, 73, 81, 89, 99, 119, 132, 133, 143, 149, 170, 171, 192, 280, 319, 326, 339, 510, 627], "ζ = 1/2": [37, 40, 60, 71, 81, 88, 97, 118, 131, 134, 143, 149, 171, 171, 192, 280, 319, 326, 339, 509, 628]}}, "density_of_states": {"bin_width_cm-1": 40, "percent_of_modes": [1, 13, 19, 23, 15, 0, 3, 7, 7, 2, 0, 0, 3, 1, 2, 3]}, "mean_frequency_cm-1": 200, "mean_frequency_by_element_cm-1": {"Ba": 99, "Ru": 180, "O": 378, "Se": 132}, "debye_temperature_of_the_mean_frequency_K": 383, "widest_gap_cm-1": 116, "branch_groups": [{"branches": 15, "range_cm-1": [0, 202], "kinetic_energy_percent": {"Se": 40, "Ba": 39, "Ru": 18}}, {"branches": 4, "range_cm-1": [272, 371], "kinetic_energy_percent": {"O": 94}}, {"branches": 2, "range_cm-1": [487, 635], "kinetic_energy_percent": {"O": 89, "Ru": 11}}], "zero_point_energy_meV_per_atom": 37.2, "vibrational_free_energy_meV_per_atom": {"50 K": 37, "100 K": 32, "200 K": 13, "298 K": -16, "600 K": -148, "1000 K": -381}, "vibrational_entropy_J_per_K_mol_atoms": {"50 K": 4.0, "100 K": 11.9, "200 K": 24.3, "298 K": 33.0, "600 K": 49.4, "1000 K": 61.9}, "isochoric_heat_capacity_J_per_K_mol_atoms": {"50 K": 7.8, "100 K": 15.0, "200 K": 20.5, "298 K": 22.5, "600 K": 24.2, "1000 K": 24.7}, "isochoric_specific_heat_at_298_K_J_per_g_K": 0.279, "mean_on_site_force_constant_N_per_m": {"Ba": 95, "Ru": 265, "O": 153, "Se": 87}, "rms_displacement_along_one_axis_at_298_K_Å": {"Ba": 0.094, "Ru": 0.077, "O": 0.095, "Se": 0.09}, "rms_displacement_along_one_axis_at_0_K_Å": {"Ba": 0.038, "Ru": 0.035, "O": 0.059, "Se": 0.042}, "rms_displacement_by_axis_at_298_K_Å": {"Ba": {"a": 0.094, "b": 0.088, "c": 0.097}, "Ru": {"a": 0.069, "b": 0.077, "c": 0.081}, "O": {"a": 0.08, "b": 0.094, "c": 0.108}, "Se": {"a": 0.093, "b": 0.088, "c": 0.085}}}, "structure": {"cell": {"a": 12.358, "b": 4.033, "c": 7.229, "beta": 120.27}, "sites": [["Ba", "4i", 0.19, 0, 0.727], ["Ru", "2a", 0, 0, 0], ["O", "4i", 0.1737, 0, 0.0769], ["Se", "4i", 0.46, 0, 0.7372]], "relaxed_in": "r²SCAN", "starting_structure": "a calculated one from the Alexandria database"}, "ground_state": {"method": "r²SCAN", "program": "dft", "energy_above_hull_meV_per_atom": 57, "magnetic_order": "antiferromagnetic"}, "notes_on_the_results": {"notes": ["The optical frequencies at Γ are without the shift of the longitudinal modes, which takes none above the highest.", "The zone's boundary is listed only where a wave doubles the cell. The softest mode there has 53% of its kinetic energy on Ba, 23% on Se and 19% on Ru, and moves the atoms mostly along b.", "The forces are those of its calculated antiferromagnetic order at 0 K.", "The remaining notes are on the crystal's structure and ground state.", "Without a U, the gap in r²SCAN of a compound with moments on an open d shell can be several times too narrow.", "The ground state leaves out spin–orbit coupling, which is strong on Ru, and can change or remove the moments, and with them the order and any gap."]}, "run_times": {"this_property": ["r²SCAN single point, 109 runs (spin-polarised): from 9 s (14 atoms, 96 k-points) to 86 s (28 atoms, 48 k-points) on 16 vCPUs, summing to 64 min.", "PBEsol+U single point, 4 runs (14 atoms, spin-polarised): from 10 s (3×3×3 k-mesh, light settings) to 19 s (36 k-points) on 4 vCPUs (Intel Xeon), summing to 58 s.", "PBEsol+U single point (14 atoms, 150 k-points, spin-polarised): 16 s on 16 vCPUs (Intel Xeon).", "PBEsol+U search for the lowest filling of the orbitals, 2 runs (14 atoms, 12 k-points, spin-polarised, light settings): 9 to 17 s each on 4 vCPUs (Intel Xeon).", "PBEsol+U relaxation (14 atoms, 36 k-points, spin-polarised, 6 steps): 26 s on 16 vCPUs (Intel Xeon).", "PBEsol+U single point with band energies, 3 runs (14 atoms, 150 k-points, spin-polarised): from 14 s (bands at 59 k-points) to 21 s (bands at 249 k-points) on 16 vCPUs, summing to 53 s.", "PBEsol+U DFPT permittivity and Born charges with their ground state (14 atoms, 80 k-points, further k-points of its own for the field's response, spin-polarised): 2.4 min on 16 vCPUs (Intel Xeon).", "phonopy, phonon spectrum and thermal properties from given force constants (7 atoms): 2 s on 4 vCPUs (AMD EPYC).", "phonopy, phonon density of states from given force constants (7 atoms): 2 s on 4 vCPUs (AMD EPYC).", "phonopy, phonon dispersion from given force constants (7 atoms): 1 s on 4 vCPUs (AMD EPYC).", "Together these used 18 vCPU-hours."]}}